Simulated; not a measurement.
{"formula": "La3YRu8P8", "space_group": "P4/mmm", "property": "optical response and colour of a metal", "method": {"name": "r²SCAN", "program": "dft", "known_error": "In our tests on 21 metals, its reflectance near 633 nm missed the measured one by 4 percentage points in the median, but by 19 to 28 in copper, TiN and AuAl₂, and in an earlier test by 38 in VN."}, "notes": ["The spectrum is that of independent particles, without local fields or spin–orbit coupling. The free electrons' damping isn't calculated, but taken as 0.1 eV. The transitions between bands are smeared by 0.1 eV, and their lifetimes, which would smooth peaks and dips, are left out.", "A reflectance is a flat surface's at normal incidence, and the colour is that of its mirror reflection in daylight. They and ε are means over polarisations. The film is free-standing and has that mean ε, and the sunlight is AM1.5G. The sphere is far smaller than the wavelength, and a value for a range is a mean over photon energy. The dip is the lowest clear local minimum from 390 to 750 nm, and its place is only rough.", "r²SCAN misplaces the f levels of La, so the transitions from or to them are unreliable.", "The lowest plasmon is taken as the first energy at which ε₁ rises through zero with an ε₂ under 2, or under 5 if that zero is sharp. The strongest peak of energy loss can lie far higher. Over 8 eV ε₁ often grazes zero, so the plasmon can be many eV wide, and another zero could have counted. Its energy hasn't been tested against measurement."], "structure": {"cell": {"a": 4.026, "c": 21.266}, "sites": [["La", "1a", 0, 0, 0], ["La", "2h", 0.5, 0.5, 0.2591], ["Y", "1b", 0, 0, 0.5], ["Ru", "4i", 0, 0.5, 0.129], ["Ru", "4i", 0, 0.5, 0.388], ["P", "2g", 0, 0, 0.183], ["P", "2g", 0, 0, 0.3328], ["P", "2h", 0.5, 0.5, 0.0752], ["P", "2h", 0.5, 0.5, 0.4425]], "relaxed_in": "r²SCAN", "starting_structure": "a guess, made by putting other elements into another crystal's structure, and relaxing or resizing it with learned potentials"}, "values": {"unscreened_plasma_energy_of_free_electrons_eV": 3.77, "least_unscreened_plasma_energy_over_polarisations_eV": 3.68, "polarisation_of_plasmon_and_onset": "none, as they are those of the mean ε", "lowest_plasmon_eV": 17.16, "interband_onset_eV": null, "reflectance_percent": {"450 nm": 46, "550 nm": 43, "633 nm": 42, "650 nm": 42}, "permittivity_at_633_nm": {"ε1": 7.0, "ε2": 13}, "dip_in_reflectance": {"wavelength_nm": 630, "reflectance_percent": 42}, "interband_ε2": {"0.5 eV": 32, "0.75 eV": 18, "1 eV": 17, "1.25 eV": 12, "1.5 eV": 14, "2 eV": 13, "3 eV": 12, "5 eV": 10}, "colour_CIELAB": {"L*": 72, "a*": -1, "b*": -2, "C*": 3}, "sunlight_absorbed_by_an_opaque_piece_percent": 50, "daylight_through_a_10_nm_film_percent": 30, "width_of_hyperbolic_range_eV": 0.0, "absorption_of_a_small_sphere_in_water_um2_per_um3": {"400 to 700 nm": 15, "700 to 1350 nm": 7.6}, "mean_interband_ε2_from_800_to_2500_nm": 17}, "ground_state": {"method": "r²SCAN", "program": "dft", "energy_above_hull_meV_per_atom": 0, "magnetic_order": "none"}, "notes_on_the_results": {"notes": ["The free electrons' plasma energy is 3.77 eV (3.7 across c and 3.9 along c). The mean ε₁ first rises through zero at 1.20 eV, but with an ε₂ of 14 that is too damped to count as a plasmon. The lowest zero that is sharp, or has little loss, is the plasmon at 17.16 eV.", "Up to 8 eV, the mean ε₂ of the transitions between bands has local peaks of 18 at 2.6 eV and 10 at 5.2 eV. It is already over 1 at 0.3 eV, the lowest energy that is looked at, so no onset is given. A clear window, in which it stays under 1 just above the plasmon, is looked for only where the plasmon lies under 5 eV.", "At 633 nm, depending on the polarisation, it reflects 44% across c and 38% along c, a contrast of 6 points.", "The absorption of a small sphere of it in water has no strong, clear peak between 0.5 and 5 eV, but rises to 37 μm² per μm³ by 5 eV. The sphere's plasmon needs ε₁ near −3.5 and a small ε₂.", "From 0.73 eV to 1.87 eV, ε₁ is negative for one polarisation and positive for another, and that is the widest of several such stretches. But to count as hyperbolic it has to be larger in size than ε₂ in both, and no such range is 0.05 eV wide. Within that stretch it comes nearest at 1.38 eV, where ε is 10 + 15i across c and −7.6 + 11i along c."]}, "run_times": {"this_property": ["r²SCAN single point with independent-particle optics (20 atoms, 162 k-points, 294 bands, k·p interpolation between the k-points): 7.4 min on 4 vCPUs (AMD EPYC)."]}}